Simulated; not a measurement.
{"formula": "TbHSe", "space_group": "P-6m2", "property": "orbital make-up of the electronic states", "method": {"name": "r²SCAN, with Löwdin's projections of the states", "program": "our DFT code", "known_error": "In our tests on 61 crystals, our DFT code and VASP agreed within 0.05 eV on a centre and 1 point on a share nine times in ten, but another choice of orbitals often changes a share by 10 to 60% of itself, and typically moves a centre by 0.1 eV, or by 0.3 for an early metal's d and 0.7 for a metal's p."}, "notes": ["Our DFT code projects the states on free atoms' orbitals, made orthogonal by Löwdin's method, and our own script averages over energy, so counts and shares are approximate.", "A shell's centre is the mean energy of the middle 80% of its filled states, over all its element's atoms, and its marks are the means around their 10% and 90% points. Its count includes its share of the bonds, so a formally empty shell has one too.", "Energies are from the valence-band top, and states are counted down to −12 eV, or −17 for Tb 5d and Se 4p. A shell may have gaps between its marks, so its centre is a mean and needn't be a level. Weight in a distant band can pull a mark far out, and the centre too.", "The shares of the highest filled and the lowest empty state are means over any states that are degenerate with them. Those within 0.3 eV can differ, since a flatter band nearby can outweigh that state.", "The rest of the states lies in shells that aren't named, such as most elements' outer s, or in no orbital, as between the atoms. Most metals' empty p shells aren't projected on, so their neighbours' counts and shares take in part of that weight.", "The d shell of Tb is wide enough to take in part of the neighbours' states, so its weight in the filled states can be too high.", "These states are calculated without spin–orbit coupling, which would split Se 4p.", "The remaining notes are on the crystal's structure and ground state.", "Tb is calculated as trivalent, with its 4f electrons held in the core, so their moment and levels are left out. Its PAW file is pslibrary's, regenerated with an added f projector that was set by agreement with VASP.", "The gap in r²SCAN is usually too narrow, but the 4f levels that are left out, above all Pr's and Tb's, can really lie inside a wide gap, and make the real one narrower still."], "caution": "The crystal's structure or ground state is in some doubt; see the notes after the results.", "values": {"filled_shells": {"Tb 5d": {"electrons_per_atom": 2.0, "centre_eV": null, "lower_mark_eV": null, "upper_mark_eV": -1.4}, "H 1s": {"electrons_per_atom": 1.2, "centre_eV": -3.23, "lower_mark_eV": -4.9, "upper_mark_eV": -1.4}, "Se 4p": {"electrons_per_atom": 4.6, "centre_eV": -2.47, "lower_mark_eV": -4.4, "upper_mark_eV": -1.3}}, "shares_within_0.3_eV_of_the_valence_band_top_percent": {"Se 4p": 47, "H 1s": 38, "Tb 5d": 13, "the rest": 1}, "shares_within_0.3_eV_of_the_conduction_band_bottom_percent": {"Tb 5d": 62, "H 1s": 11, "Se 4p": 2, "the rest": 25}, "shares_of_the_highest_filled_state_percent": {"Se 4p": 48, "H 1s": 42, "Tb 5d": 8, "the rest": 1}, "shares_of_the_lowest_empty_state_percent": {"Tb 5d": 64, "H 1s": 11, "the rest": 25}}, "structure": {"cell": {"a": 3.847, "c": 3.923}, "sites": [["Tb", "1a", 0, 0, 0], ["H", "1c", "1/3", "2/3", 0], ["Se", "1f", "2/3", "1/3", 0.5]], "relaxed_in": "r²SCAN", "starting_structure": "a calculated one from the Materials Project"}, "ground_state": {"method": "r²SCAN", "program": "our DFT code", "energy_above_hull_meV_per_atom": 0, "magnetic_order_without_4f_moments": "none"}, "notes_on_the_results": {"notes": ["Part of Tb 5d lies far down, among the s bands, which pull its lower mark down to −8.8 eV, and can pull its centre too, which comes out at −2.91 eV, so neither is given as a value.", "The remaining notes are on the crystal's structure and ground state.", "Learned potentials relaxed some other structures of this formula and put them higher, and DFT didn't calculate them, so one may still be lower."]}, "run_times": {"this_property": ["Our DFT code, r²SCAN single point with density of states (3 atoms, 448 k-points, 4,046-point k-mesh for the density of states): 16 s on 4 vCPUs (Intel Xeon)."]}}